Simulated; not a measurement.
{"formula": "CsAm2Cl8", "space_group": "C2/m", "property": "electric field gradients and quadrupole couplings", "method": {"name": "r²SCAN+rVV10", "program": "dft", "known_error": "In our tests on 74 crystals, none a known magnet or with a U, 83 quadrupole couplings lay typically 10% from the measured ones, but small ones can be far off, and in four salts with nearly degenerate d orbitals Fe's Mössbauer splittings were mostly 1.6 to 3 times too large."}, "notes": ["The gradients are for atoms at rest. Vzz is the tensor's principal value of largest size. A coupling is the size of eQVzz/h, for the isotope's tabulated quadrupole moment Q (Stone, IAEA, INDC(NDS)-0833, 2021). A site's number counts its element's sites in the structure's order.", "Spin–orbit coupling is left out, which can move the gradients at and beside Am. In our tests it moved some heavy elements' by next to nothing, and Bi's in Bi₂Se₃ by over half.", "The gradients are those of the magnetic state, whose order, uneven filling of the orbitals or slight distortion can give a site a gradient or an asymmetry that the structure's symmetry forbids. Where it makes a site's atoms differ, the largest is given. An NQR line leaves out the hyperfine field of that order, which would split it.", "The remaining notes are on the crystal's structure and ground state.", "Nearly all the compounds of Am from which the hull is built are copies of like elements' compounds, so a missing competing phase is likelier than usual.", "A partly filled 5f shell has several states in r²SCAN, and a calculation can end in one that is up to 0.1 eV per atom above the lowest, with another gap and another ranking of the magnetic orders. In our tests against measurement, r²SCAN bound trivalent americium too weakly, by about 0.8 eV for each Am atom, and tetravalent by 0.4. So it can make americium divalent where it really isn't.", "r²SCAN+rVV10 can give a metal moments that are too large, or that the real one lacks, and can choose the wrong order."], "caution": "Some of these results are doubtful; see the notes after them.", "values": {"sites": {"Cs": {"Vzz_1e21_V_per_m2": 1.62, "asymmetry": 0.65, "isotope": "133Cs", "quadrupole_coupling_size_MHz": 0.134, "highest_NQR_line_MHz": 0.027}, "Am": {"Vzz_1e21_V_per_m2": null}, "Cl1": {"Vzz_1e21_V_per_m2": 8.84, "asymmetry": 0.18, "Vzz_axis": "at 16° to its shortest bond (to Am)", "isotope": "35Cl", "quadrupole_coupling_size_MHz": 17.5, "highest_NQR_line_MHz": 8.77}, "Cl2": {"Vzz_1e21_V_per_m2": -4.31, "asymmetry": 0.33, "Vzz_axis": "at 73° to its shortest bond (to Am)", "isotope": "35Cl", "quadrupole_coupling_size_MHz": 8.51, "highest_NQR_line_MHz": 4.34}, "Cl3": {"Vzz_1e21_V_per_m2": 5.93, "asymmetry": 0.98, "isotope": "35Cl", "quadrupole_coupling_size_MHz": 11.7, "highest_NQR_line_MHz": 6.74}}}, "structure": {"cell": {"a": 8.479, "b": 12.936, "c": 5.379, "beta": 99.24}, "sites": [["Cs", "2a", 0, 0, 0], ["Am", "4h", 0, 0.323, 0.5], ["Cl", "4g", 0, 0.2666, 0], ["Cl", "4i", 0.4063, 0, 0.2226], ["Cl", "8j", 0.1912, 0.1391, 0.5689]], "relaxed_in": "r²SCAN+rVV10", "starting_structure": "a guess, made by putting other elements into another crystal's structure, with its cell estimated from like compounds, by learned potentials and a fit to DFT's volumes"}, "ground_state": {"method": "r²SCAN+rVV10", "program": "dft", "energy_above_hull_meV_per_atom": 16, "magnetic_order": "ferromagnetic"}, "notes_on_the_results": {"notes": ["In 10²¹ V/m², Vzz comes out as +16.0 (asymmetry 0.41) at Am. That isn't given as a value, since the f shell may be partly filled, and this calculation can't be relied on for which of its orbitals are filled.", "By Löwdin's projections, Cl1's p orbital along the axis of Vzz holds 1.70 electrons, and the two across it 1.83 each on average; Cl2's p orbital along the axis of Vzz holds 1.80 electrons, and the two across it 1.74 each on average; Cl3's p orbital along the axis of Vzz holds 1.71 electrons, and the two across it 1.81 each on average. These counts move charge from anions to cations, so they compare only between sites with like neighbours, and to about 0.03 electron. In our tests an imbalance of under 0.2 electron followed the gradient poorly.", "At Cs, a coarser mesh of k-points may change the gradient by up to a quarter, or by 0.04 × 10²¹ V/m² where it is small.", "Where the asymmetry is near 1, Vzz's sign and axis say little.", "The remaining notes are on the crystal's structure and ground state.", "The ground state's moments on americium are the spins alone, without the orbital moments that spin–orbit coupling brings. The real moments on americium, and their order, may be quite different, or they may vanish.", "r²SCAN puts the filled 5f levels of americium too high and the empty ones too low, which can close a gap, and then makes its magnetic order unreliable. Such salts are usually insulators, so the real crystal may well have a gap.", "Spin–orbit coupling takes the ground state's density of states at the Fermi level from 0.63 to 0.83 per eV per atom. So large a change may come from a sharp peak, and is then unreliable."]}, "run_times": {"this_property": ["r²SCAN+rVV10 single point with electric field gradients, 2 runs (11 atoms, spin-polarised): 51 s (648 k-points) and 2.1 min (324 k-points) on 16 vCPUs.", "r²SCAN+rVV10 single point (11 atoms, 324 k-points, spin-polarised): 1.9 min on 16 vCPUs (Intel Xeon).", "Together these used 78 vCPU-minutes."]}}